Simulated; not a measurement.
{"material": "amorphous Zr₀.₇P₀.₃O₁.₃₁N₀.₅₆ on monolayer WSe₂", "family": "amorphous insulators on monolayer channels", "design": {"channel": "WSe2", "host": "Zr", "guest": "P", "share": 0.3, "nitrogen": 0.3}, "what": "one periodic stack of amorphous Zr₀.₇P₀.₃O₁.₃₁N₀.₅₆ and monolayer WSe₂, with two interfaces", "formula": "W12Zr30H8N25O59P13Se24", "method": "A stack is periodic, with one perfect trigonal prismatic sheet of 12 formula units between the two faces of a film of the insulator. The film was melted and quenched alone by the learned potential PET-MAD, with every mass set to 25 u, and four hydrogens on each face, which extra anions balance (two H₂O in an oxide). Restraints kept it within 21 Å, the anions apart, and each hydrogen on an anion near its face. That potential, with D3's dispersion, laid the sheet on the film and set the stack's height. Then r²SCAN+rVV10 relaxed its atoms for up to about eight steps at Γ, and r²SCAN at one other k-point lined up the sheet and the film's middle by the potentials at their atoms. The insulator's edges are medians over 6 cells of the glass alone, which PET-MAD quenched and r²SCAN relaxed. They are from PBE0 with 1/ε∞ of exact exchange, in one snapshot of PET-MAD's zero-point and 300 K vibrations. The sheet is cut from the 2H crystal, as r²SCAN+rVV10 relaxes that. Its edges are the free sheet's in HSE06, each moved as spin–orbit coupling moves r²SCAN's. The code is our DFT code, but for the crystal, the spin–orbit shifts and the glass's ε∞, which are VASP's. VASP is version 6.6.1, in our patched build r9 for the channel, and its unpatched build for the permittivity. Stacks and cells of the glass are tested by their structures, with limits of our own, and those that fail are left out of the means. A stack fails if its film flew apart in the melt, if its film is polarised, if it holds a molecule of N₂, or if it partly crystallised. A cell of the glass fails for either of the last two reasons, and also counts as partly crystallised if neighbouring cations' bond-order vectors q₆ overlap by over 0.5 on average. One with a bond between two anions is also run in r²SCAN on 2×2×2 k-points, and fails unless it has a gap of at least 0.5 eV there. Any that fail several tests are counted under only one. The method's own check against measurements was made without these tests. A film counts as polarised if its ions' formal charges, such as −2 for O, add up to a dipole of over 15 e Å, or if its potential varies by over 1 eV with depth. That potential is r²SCAN's at the atoms, less the bulk glass's, averaged over each of six layers 3 Å deep, and without the part that the two surfaces share in the median of this design's films. In 2 of the 6 cells of the glass that count, the conduction edge passes over a different number of empty levels in the snapshot than at rest, so its shift with the vibrations is partly a change of level. In 1 of the 6 stacks that count, a cation is bonded to only a few of the film's anions, all on one side, and so may be reduced.", "check_against_measurements": {"summary": "This method failed its check, against 20 barriers for holes by photoemission on MoS₂ and WS₂ of one or more layers. A change of insulator was 1.31 eV off (root mean square), where 0.5 was allowed and predicting no change gives 1.28. The values were 1.0 eV off, and the worst, one each of TiO₂ and ZnO, 2.5 eV. Three changes of channel on silica were 0.95 eV off, against 0.57. Six conduction edges by internal photoemission were from 0.4 eV too low to 1.4 eV too high. These figures are from before hydrogen was tethered to the anions in the melt. The channel's gap, which the barrier for electrons subtracts, is unchecked, as are the density, the permittivity and the bonds.", "properties": {}}, "caveats": ["A stack has a gap if r²SCAN gives it over 0.3 eV at its one k-point. The others are averaged in, and the mean is unsound if they are the majority.", "By our own rule, a cell is partly crystallised if its cations' strongest Bragg peak is over half a perfect crystal's. Glassy ones have 0.15 to 0.4 of it, and some lie between.", "The hybrid's gaps of these glasses can miss those of real films by about 2 eV either way. Silica's is 9.9 eV against a measured 8.9 (Afanas'ev and Stesmans, 2000).", "The quick quench leaves defects in some films, such as molecules of water, or silicon with under four anions."], "caution": "Some of these results are doubtful; see the notes after them.", "this_stack": {"electron_barrier_ev": 0.807, "hole_barrier_ev": 1.91, "r2scan_gap_at_one_k_point_ev": 2.309}, "mean_of_all_stacks": {"electron_barrier_ev": 0.935, "hole_barrier_ev": 1.784, "percent_with_a_gap": 83.333}, "stacks_in_the_mean": "6 of 16", "partly_crystallised": false, "strongest_bragg_peak_of_the_cations": 0.18, "closest_pair_across_without_hydrogen": {"atoms": "Se–O", "angstrom": 3.16}, "hydrogens_on_no_anion": 0, "oxygens_with_two_or_more_hydrogens": 0, "quench_ps": 14.7, "structure_from_learned_potential": {"lattice_angstrom": [[11.424, 0.0, 0.0], [-5.712, 9.894, 0.0], [0.0, 0.0, 27.203]], "sites_fractional": [["W", 0.1609, 0.6626, 0.0625], ["Se", 0.8268, 0.3288, 0.0017], ["Se", 0.827, 0.3298, 0.1238], ["W", 0.3255, 0.9951, 0.0625], ["Se", 0.9936, 0.6627, 0.0015], ["Se", 0.9931, 0.6624, 0.1226], ["W", 0.16, 0.1627, 0.0629], ["Se", 0.8263, 0.8298, 0.0018], ["Se", 0.8267, 0.8289, 0.124], ["W", 0.3261, 0.4956, 0.0631], ["Se", 0.9936, 0.1624, 0.0018], ["Se", 0.994, 0.1633, 0.1244], ["W", 0.4923, 0.8284, 0.0632], ["Se", 0.1604, 0.4956, 0.0016], ["Se", 0.1599, 0.4963, 0.1241], ["W", 0.4924, 0.3287, 0.0626], ["Se", 0.16, 0.9964, 0.0014], ["Se", 0.1597, 0.9958, 0.1239], ["W", 0.6597, 0.6632, 0.0628], ["Se", 0.3264, 0.3294, 0.0017], ["Se", 0.3268, 0.3291, 0.1242], ["W", 0.8281, 0.9964, 0.0633], ["Se", 0.4926, 0.6622, 0.0019], ["Se", 0.4932, 0.6624, 0.1241], ["W", 0.66, 0.1636, 0.0631], ["Se", 0.3275, 0.8292, 0.0015], ["Se", 0.3261, 0.8293, 0.124], ["W", 0.8264, 0.4952, 0.0624], ["Se", 0.4934, 0.1624, 0.0016], ["Se", 0.4917, 0.1615, 0.1233], ["W", 0.9935, 0.8303, 0.0625], ["Se", 0.6596, 0.4961, 0.0016], ["Se", 0.6599, 0.4961, 0.1233], ["W", 0.994, 0.3295, 0.0629], ["Se", 0.6607, 0.9966, 0.0031], ["Se", 0.66, 0.9961, 0.124], ["Zr", 0.7007, 0.7327, 0.7336], ["N", 0.4128, 0.7919, 0.4751], ["O", 0.935, 0.7694, 0.5591], ["O", 0.7116, 0.7938, 0.8017], ["O", 0.1479, 0.6418, 0.7268], ["P", 0.8838, 0.3338, 0.3553], ["O", 0.3641, 0.3067, 0.7977], ["O", 0.5558, 0.2129, 0.5709], ["O", 0.5568, 0.9656, 0.5451], ["O", 0.7652, 0.3869, 0.5061], ["Zr", 0.7654, 0.4722, 0.4407], ["Zr", 0.4471, 0.2595, 0.418], ["O", 0.574, 0.8432, 0.8972], ["P", 0.2082, 0.7523, 0.5856], ["O", 0.6902, 0.6725, 0.6542], ["Zr", 0.322, 0.6475, 0.6946], ["N", 0.9695, 0.865, 0.4671], ["N", 0.6095, 0.2272, 0.4196], ["Zr", 0.1673, 0.3261, 0.3498], ["Zr", 0.0357, 0.7887, 0.4076], ["Zr", 0.8973, 0.793, 0.6406], ["N", 0.3453, 0.5563, 0.6327], ["Zr", 0.7099, 0.1911, 0.5397], ["N", 0.3167, 0.7272, 0.5551], ["O", 0.6129, 0.6352, 0.3385], ["P", 0.6764, 0.1336, 0.4221], ["O", 0.9718, 0.6127, 0.4731], ["O", 0.6047, 0.3892, 0.6415], ["Zr", 0.6261, 0.2866, 0.2908], ["O", 0.1596, 0.9937, 0.4014], ["O", 0.9784, 0.1558, 0.3289], ["Zr", 0.2135, 0.6361, 0.3588], ["N", 0.1772, 0.301, 0.5914], ["O", 0.1925, 0.1687, 0.711], ["O", 0.6388, 0.3044, 0.22], ["N", 0.729, 0.4875, 0.3215], ["O", 0.4915, 0.4579, 0.5606], ["O", 0.8135, 0.6511, 0.4095], ["Zr", 0.5098, 0.5188, 0.6335], ["Zr", 0.5402, 0.9236, 0.3301], ["N", 0.7295, 0.9344, 0.334], ["O", 0.0113, 0.7556, 0.6915], ["Zr", 0.6538, 0.3633, 0.7205], ["O", 0.4215, 0.607, 0.8167], ["O", 0.8621, 0.4182, 0.3934], ["Zr", 0.9804, 0.099, 0.5817], ["O", 0.7327, 0.6495, 0.2598], ["P", 0.64, 0.5508, 0.2998], ["Zr", 0.1911, 0.3131, 0.6741], ["N", 0.6069, 0.7545, 0.4383], ["N", 0.8288, 0.3183, 0.3006], ["P", 0.5112, 0.818, 0.4293], ["Zr", 0.8787, 0.5515, 0.5535], ["Zr", 0.4154, 0.4801, 0.7659], ["N", 0.6296, 0.1836, 0.6595], ["N", 0.3286, 0.4485, 0.4909], ["O", 0.2449, 0.4604, 0.7299], ["O", 0.1068, 0.437, 0.5031], ["O", 0.505, 0.6806, 0.7215], ["P", 0.1933, 0.4139, 0.4613], ["O", 0.3099, 0.1455, 0.5909], ["Zr", 0.5564, 0.8023, 0.8272], ["Zr", 0.2039, 0.8418, 0.717], ["O", 0.0513, 0.6617, 0.3437], ["O", 0.3736, 0.3641, 0.3698], ["P", 0.8556, 0.0092, 0.6785], ["O", 0.8523, 0.1719, 0.5758], ["Zr", 0.5374, 0.587, 0.4949], ["Zr", 0.187, 0.4865, 0.5841], ["O", 0.2096, 0.7157, 0.6409], ["O", 0.6298, 0.5306, 0.7475], ["O", 0.8451, 0.9184, 0.533], ["N", 0.1299, 0.2831, 0.4272], ["Zr", 0.7537, 0.7827, 0.3831], ["N", 0.7414, 0.0427, 0.6959], ["N", 0.0801, 0.615, 0.5622], ["O", 0.2674, 0.5138, 0.3272], ["P", 0.8755, 0.8109, 0.5146], ["O", 0.5381, 0.7316, 0.542], ["O", 0.1947, 0.7554, 0.4208], ["Zr", 0.1715, 0.6528, 0.4839], ["P", 0.6387, 0.2854, 0.6178], ["O", 0.2468, 0.2472, 0.2968], ["O", 0.4098, 0.3917, 0.6885], ["O", 0.5665, 0.0858, 0.3024], ["O", 0.3943, 0.8577, 0.7051], ["O", 0.8931, 0.0081, 0.404], ["P", 0.852, 0.0648, 0.3588], ["P", 0.4701, 0.8175, 0.5315], ["N", 0.8049, 0.1781, 0.3795], ["O", 0.567, 0.4407, 0.4491], ["N", 0.8766, 0.8968, 0.7069], ["O", 0.3356, 0.7929, 0.3045], ["O", 0.748, 0.6606, 0.507], ["N", 0.737, 0.3955, 0.8037], ["O", 0.5603, 0.9496, 0.7886], ["Zr", 0.9134, 0.6697, 0.2984], ["Zr", 0.5638, 0.0312, 0.7229], ["Zr", 0.8441, 0.247, 0.6562], ["Zr", 0.99, 0.5586, 0.6736], ["N", 0.8476, 0.396, 0.7075], ["P", 0.3902, 0.3154, 0.3168], ["P", 0.2223, 0.005, 0.6124], ["O", 0.2695, 0.998, 0.665], ["O", 0.038, 0.4064, 0.3535], ["O", 0.4391, 0.2157, 0.3347], ["N", 0.5747, 0.9765, 0.4078], ["Zr", 0.3216, 0.152, 0.754], ["N", 0.7949, 0.3576, 0.5972], ["O", 0.2279, 0.9563, 0.7727], ["O", 0.4241, 0.7526, 0.3817], ["N", 0.5015, 0.4199, 0.2803], ["O", 0.1026, 0.1292, 0.5205], ["O", 0.0756, 0.984, 0.6165], ["O", 0.2129, 0.54, 0.4291], ["O", 0.0314, 0.7056, 0.2412], ["O", 0.9326, 0.8174, 0.3431], ["N", 0.9803, 0.1594, 0.6626], ["O", 0.8751, 0.6034, 0.6255], ["O", 0.0581, 0.4296, 0.6439], ["O", 0.3133, 0.1863, 0.4706], ["Zr", 0.3027, 0.277, 0.5404], ["O", 0.8264, 0.9396, 0.6241], ["O", 0.747, 0.1431, 0.4711], ["Zr", 0.0895, 0.0749, 0.4482], ["N", 0.515, 0.1816, 0.7456], ["N", 0.2213, 0.8932, 0.5772], ["H", 0.8986, 0.3854, 0.2768], ["H", 0.6251, 0.3702, 0.2027], ["H", 0.2888, 0.8101, 0.2785], ["H", 0.0244, 0.7017, 0.2058], ["H", 0.6858, 0.3052, 0.8211], ["H", 0.7222, 0.4639, 0.8221], ["H", 0.6046, 0.9082, 0.9233], ["H", 0.8368, 0.4256, 0.8038]]}, "structure_after_r2scan": {"lattice_angstrom": [[11.424, 0.0, 0.0], [-5.712, 9.894, 0.0], [0.0, 0.0, 27.203]], "sites_fractional": [["W", 0.152, 0.657, 0.0626], ["Se", 0.8174, 0.3229, 0.0015], ["Se", 0.8186, 0.3239, 0.1246], ["W", 0.317, 0.9892, 0.0627], ["Se", 0.9842, 0.6567, 0.0015], ["Se", 0.9841, 0.6566, 0.123], ["W", 0.1514, 0.1572, 0.0631], ["Se", 0.8169, 0.8239, 0.0015], ["Se", 0.818, 0.8234, 0.1249], ["W", 0.3181, 0.4901, 0.0632], ["Se", 0.9844, 0.1566, 0.0018], ["Se", 0.985, 0.1575, 0.1247], ["W", 0.4836, 0.8228, 0.0633], ["Se", 0.1515, 0.4898, 0.0016], ["Se", 0.1511, 0.4904, 0.1244], ["W", 0.4833, 0.3228, 0.063], ["Se", 0.1508, 0.9905, 0.0014], ["Se", 0.1507, 0.9898, 0.1243], ["W", 0.651, 0.6578, 0.0632], ["Se", 0.3176, 0.3236, 0.0016], ["Se", 0.3177, 0.3233, 0.1248], ["W", 0.8186, 0.9901, 0.0636], ["Se", 0.4842, 0.6569, 0.0017], ["Se", 0.4843, 0.6568, 0.1248], ["W", 0.6512, 0.158, 0.0635], ["Se", 0.3184, 0.8233, 0.0012], ["Se", 0.3171, 0.8232, 0.1245], ["W", 0.8171, 0.4889, 0.0627], ["Se", 0.4843, 0.1566, 0.0016], ["Se", 0.4822, 0.1551, 0.1242], ["W", 0.9837, 0.8242, 0.0627], ["Se", 0.6503, 0.4902, 0.0018], ["Se", 0.6508, 0.4904, 0.1239], ["W", 0.9843, 0.3235, 0.063], ["Se", 0.6518, 0.9913, 0.0031], ["Se", 0.651, 0.9904, 0.1248], ["Zr", 0.7015, 0.7433, 0.7355], ["N", 0.4162, 0.7963, 0.4749], ["O", 0.9386, 0.7697, 0.5602], ["O", 0.707, 0.8078, 0.8022], ["O", 0.1486, 0.6429, 0.7271], ["P", 0.8897, 0.3341, 0.3558], ["O", 0.3708, 0.3097, 0.7959], ["O", 0.559, 0.2301, 0.5666], ["O", 0.5562, 0.9656, 0.5465], ["O", 0.7725, 0.3878, 0.5053], ["Zr", 0.7714, 0.4731, 0.4406], ["Zr", 0.4519, 0.2604, 0.4183], ["O", 0.5585, 0.8489, 0.8965], ["P", 0.2092, 0.7528, 0.5851], ["O", 0.6918, 0.6714, 0.6561], ["Zr", 0.3223, 0.6494, 0.6941], ["N", 0.9799, 0.8663, 0.4688], ["N", 0.6152, 0.2294, 0.4179], ["Zr", 0.1733, 0.3274, 0.3497], ["Zr", 0.0394, 0.7883, 0.4077], ["Zr", 0.8982, 0.793, 0.6413], ["N", 0.348, 0.5585, 0.6325], ["Zr", 0.7074, 0.188, 0.5405], ["N", 0.3181, 0.7265, 0.555], ["O", 0.6184, 0.6354, 0.3372], ["P", 0.6794, 0.1335, 0.4216], ["O", 0.977, 0.6142, 0.4716], ["O", 0.6012, 0.3816, 0.6442], ["Zr", 0.6323, 0.2866, 0.291], ["O", 0.1634, 0.9941, 0.4017], ["O", 0.9846, 0.1552, 0.33], ["Zr", 0.2168, 0.6368, 0.3583], ["N", 0.1819, 0.303, 0.592], ["O", 0.1906, 0.1694, 0.7095], ["O", 0.6422, 0.3041, 0.2203], ["N", 0.7393, 0.4919, 0.32], ["O", 0.4961, 0.4611, 0.5614], ["O", 0.8175, 0.6539, 0.4104], ["Zr", 0.5117, 0.52, 0.6342], ["Zr", 0.5448, 0.9203, 0.3285], ["N", 0.736, 0.9347, 0.3347], ["O", 0.0094, 0.7543, 0.6932], ["Zr", 0.6571, 0.3792, 0.7239], ["O", 0.4175, 0.6112, 0.8161], ["O", 0.8685, 0.419, 0.3937], ["Zr", 0.9841, 0.1021, 0.5811], ["O", 0.7386, 0.6519, 0.2586], ["P", 0.6474, 0.5519, 0.2985], ["Zr", 0.1891, 0.315, 0.6741], ["N", 0.6087, 0.7548, 0.4382], ["N", 0.8336, 0.3167, 0.3013], ["P", 0.5139, 0.82, 0.4289], ["Zr", 0.8799, 0.5521, 0.5535], ["Zr", 0.416, 0.4849, 0.7664], ["N", 0.6263, 0.1625, 0.6482], ["N", 0.336, 0.4488, 0.4904], ["O", 0.2453, 0.4628, 0.7298], ["O", 0.1152, 0.4389, 0.5034], ["O", 0.5042, 0.685, 0.7219], ["P", 0.2011, 0.4157, 0.4612], ["O", 0.3125, 0.1469, 0.5922], ["Zr", 0.5466, 0.809, 0.8262], ["Zr", 0.2039, 0.843, 0.7174], ["O", 0.0531, 0.6599, 0.3427], ["O", 0.381, 0.365, 0.3696], ["P", 0.8579, 0.0112, 0.6783], ["O", 0.86, 0.1787, 0.574], ["Zr", 0.5434, 0.5894, 0.4945], ["Zr", 0.1885, 0.4869, 0.5841], ["O", 0.207, 0.7148, 0.6404], ["O", 0.6326, 0.5421, 0.7517], ["O", 0.8513, 0.9203, 0.5328], ["N", 0.1371, 0.285, 0.427], ["Zr", 0.7554, 0.7813, 0.3826], ["N", 0.7434, 0.0431, 0.6961], ["N", 0.0818, 0.6164, 0.561], ["O", 0.2742, 0.5147, 0.3277], ["P", 0.8825, 0.8128, 0.5153], ["O", 0.5413, 0.7339, 0.5413], ["O", 0.1982, 0.7545, 0.4197], ["Zr", 0.1762, 0.6531, 0.4834], ["P", 0.6371, 0.2847, 0.616], ["O", 0.2535, 0.2489, 0.2967], ["O", 0.4139, 0.3968, 0.6907], ["O", 0.5736, 0.0853, 0.304], ["O", 0.3929, 0.8586, 0.704], ["O", 0.897, 0.0075, 0.4054], ["P", 0.858, 0.0649, 0.3597], ["P", 0.4719, 0.8183, 0.5315], ["N", 0.8117, 0.1789, 0.3807], ["O", 0.5728, 0.4412, 0.4492], ["N", 0.8796, 0.9003, 0.7071], ["O", 0.3361, 0.7912, 0.3042], ["O", 0.7542, 0.6624, 0.5072], ["N", 0.7203, 0.3889, 0.8082], ["O", 0.5543, 0.9564, 0.7864], ["Zr", 0.9229, 0.6775, 0.2966], ["Zr", 0.5635, 0.0342, 0.719], ["Zr", 0.8415, 0.2451, 0.6543], ["Zr", 0.9886, 0.5578, 0.6749], ["N", 0.8397, 0.3933, 0.7069], ["P", 0.397, 0.3166, 0.3165], ["P", 0.2238, 0.0056, 0.6127], ["O", 0.2691, 0.9981, 0.6656], ["O", 0.044, 0.4073, 0.3533], ["O", 0.445, 0.2161, 0.3338], ["N", 0.5781, 0.977, 0.4062], ["Zr", 0.325, 0.1574, 0.7504], ["N", 0.7954, 0.3614, 0.5973], ["O", 0.2362, 0.9646, 0.7717], ["O", 0.4276, 0.7531, 0.3814], ["N", 0.5076, 0.4214, 0.2799], ["O", 0.1093, 0.1355, 0.5205], ["O", 0.0773, 0.9844, 0.6164], ["O", 0.2195, 0.5415, 0.4292], ["O", 0.0499, 0.7254, 0.241], ["O", 0.9368, 0.8181, 0.3435], ["N", 0.9806, 0.1619, 0.6621], ["O", 0.8761, 0.6037, 0.6261], ["O", 0.0581, 0.4307, 0.644], ["O", 0.3197, 0.1857, 0.4718], ["Zr", 0.3114, 0.2785, 0.5406], ["O", 0.8296, 0.9416, 0.6242], ["O", 0.7427, 0.1393, 0.4719], ["Zr", 0.0942, 0.0749, 0.4488], ["N", 0.5196, 0.1898, 0.7378], ["N", 0.2253, 0.8952, 0.5772], ["H", 0.9026, 0.3867, 0.278], ["H", 0.6259, 0.3673, 0.2023], ["H", 0.2887, 0.8079, 0.2781], ["H", 0.0403, 0.7123, 0.2059], ["H", 0.7186, 0.3021, 0.818], ["H", 0.6513, 0.3966, 0.8297], ["H", 0.6021, 0.9247, 0.9184], ["H", 0.8129, 0.4677, 0.8171]]}, "definitions": "The barrier for holes is the channel's valence edge less the insulator's, and that for electrons is the insulator's conduction edge less the channel's. By our own rule, the glass's valence edge passes over one filled level for every 20 anions, which in oxides usually puts it 0.2 to 0.7 eV under the highest, and with nitrogen can put it further. Its conduction edge passes over up to as many empty levels that are spread over fewer than ten atoms.", "notes_on_the_results": {"caveats": ["The barriers rest on the dipoles of the film's faces, which the potential and the assumed amount of hydrogen set, and the standard errors leave that out. The potential feels no long-range field, and nothing keeps a film unpolarised. So a stack's barriers are for the film's middle, between faces whose own can differ by up to 1 eV in the stacks that count. An insulator that is grown on a sheet may meet it quite differently, and its screening of the sheet's gap isn't included."]}, "run_times": ["r²SCAN and HSE06 on the channel in our DFT code, 2 runs (3 to 12 atoms): 24 to 45 s each on 16 vCPUs (AMD EPYC, Intel Xeon).", "melt, quench and vibrations of the glass with PET-MAD, 6 runs (106 atoms): 2,125 to 3,042 s each on 4 vCPUs (AMD EPYC).", "r²SCAN relaxation of the glass in our DFT code, 6 runs (106 atoms): 198 to 1,381 s each on 16 vCPUs (AMD EPYC, Intel Xeon).", "levels of the glass in our DFT code, once with HSE06 and twice with dielectric-dependent PBE0, 6 runs (106 atoms): 187 to 373 s each on 16 vCPUs (AMD EPYC).", "melt and quench of the film with PET-MAD, 16 runs (135 atoms): 894 to 3,313 s each on 4 vCPUs (AMD EPYC, Intel Xeon).", "relaxation of the sheet on the film with PET-MAD and D3, 16 runs (171 atoms): 545 to 846 s each on 4 vCPUs (AMD EPYC).", "r²SCAN+rVV10 relaxation of the stack in our DFT code, 16 runs (171 atoms): 83 to 213 s each on 16 vCPUs (AMD EPYC, Intel Xeon)."]}